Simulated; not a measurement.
{"formula": "TlRa2SbO6", "space_group": "Fm-3m", "property": "relaxed structure and formation energy", "method": {"name": "r²SCAN", "program": "our DFT code", "known_error": "On oxides and halides in our tests, it missed measured formation enthalpies by 0.07 eV per atom and volumes by 1% on average."}, "notes": ["A learned potential took the relaxation's first steps, and DFT finished it. No distortion of lower symmetry was looked for, except any that an order of spins or orbitals brings, so the crystal may be unstable against one.", "The hull is built from a list of measured and predicted phases of these elements, in the same method. Most of those were relaxed by a learned potential and then loosely by DFT, which in a few left the potential's cell as it was.", "Without spin–orbit coupling, which lowers free atoms of Tl, Pb, Bi and Po, the cohesive energy is too high.", "Our list of phases has no other structure of this formula, so none was compared.", "Nearly all the compounds of Ra from which the hull is built are copies of like elements' compounds, so a missing competing phase is likelier than usual.", "Radium has no stable isotope, so this crystal is radioactive."], "caution": "Some of these results are doubtful; see the notes after them.", "structure": {"cell": {"a": 8.519}, "sites": [["Tl", "4a", 0, 0, 0], ["Ra", "8c", 0.25, 0.25, 0.25], ["Sb", "4b", 0.5, 0.5, 0.5], ["O", "24e", 0.2651, 0, 0]], "relaxed_in": "r²SCAN", "before_relaxation": {"source": "a guess, made by putting other elements into another crystal's structure, with its cell estimated from like compounds, by learned potentials and a fit to DFT's volumes", "space_group": "Fm-3m", "cell": {"a": 8.612}, "sites": [["Tl", "4a", 0, 0, 0], ["Ra", "8c", 0.25, 0.25, 0.25], ["Sb", "4b", 0.5, 0.5, 0.5], ["O", "24e", 0.2659, 0, 0]]}}, "values": {"formation_energy_eV_per_atom": -2.039, "energy_above_hull_meV_per_atom": 0, "cohesive_energy_eV_per_atom": 4.5, "band_gap_eV": 0.0, "states_at_fermi_level_per_eV_per_atom": 0.016, "unenhanced_sommerfeld_coefficient_mJ_per_K2_per_mol_of_atoms": 0.04, "density_g_per_cm3": 9.39, "volume_Å3_per_atom": 15.45, "magnetic_order": "none", "formation_energy_with_spin_orbit_eV_per_atom": -2.022, "band_gap_with_spin_orbit_eV": 0.0, "states_at_fermi_level_with_spin_orbit_per_eV_per_atom": null, "dimensions_of_bonding": 3, "is_polar": false, "nearest_neighbours_Å": {"Sb–O": 2.0, "Tl–O": 2.26, "Ra–O": 3.01}, "neighbours": {"Tl": "6 O at 2.26 Å [TlO₆ octahedron]", "Ra": "12 O at 3.01 Å [RaO₁₂ cuboctahedron]", "Sb": "6 O at 2.00 Å [SbO₆ octahedron]", "O": "1 Sb at 2.00 Å, 1 Tl at 2.26 Å (Sb–O–Tl 180°) and 4 Ra at 3.01 Å"}, "shortest_distances_of_other_pairs_Å": {"Tl–Ra": 3.69, "Ra–Sb": 3.69}, "lowest_mixture_of_other_formulas": [{"formula": "Ra4Sb2O9", "space_group": "P6_3/mmc", "share_of_atoms": 0.75, "formation_energy_eV_per_atom": -2.391, "structure_is_by_analogy": true}, {"formula": "Tl2O3", "space_group": "Ia-3", "share_of_atoms": 0.25, "formation_energy_eV_per_atom": -0.783, "structure_is_from": "the Materials Project"}], "energy_above_that_mixture_meV_per_atom": -50}, "notes_on_the_results": {"notes": ["The values with spin–orbit coupling rest on a further run, with no atom moved. All the others leave it out. In our tests on six compounds, our DFT code and VASP differed by 0.01 eV per atom on average in the coupling's effect on the formation energy. The states vary steeply with energy near the Fermi level, so their average can be far from the density at that level itself.", "The states at the Fermi level are averaged over about 0.1 eV. The mesh of k-points doesn't resolve so few, so they and the Sommerfeld coefficient are only rough.", "Through its 6 O, Tl shares faces with 8 Ra, and corners with 6 Sb. Through its 12 O, Ra shares faces with 4 Tl, 6 Ra and 4 Sb, and corners with 12 Ra. Through its 6 O, Sb shares faces with 8 Ra, and corners with 6 Tl.", "The formation energy is relative to hcp Tl, bcc Ra, rhombohedral Sb and O₂ molecules.", "The relaxed crystal is itself among the listed phases, one built by analogy with a form of TlBa₂SbO₆.", "No moments survive from a start with parallel spins.", "Any gap is under 0.05 eV, as the valence and conduction bands touch or nearly do.", "With spin–orbit coupling it has no gap, as the valence and conduction bands touch. Without it there is none, as they touch.", "Its bands, in r²SCAN, touch or overlap only slightly, and that functional can close a real gap."]}, "run_times": {"relaxation_and_ground_state": ["The learned potential PET-MAD, first guess at the structure, which DFT may not use (10 atoms): 9 s on 4 vCPUs (AMD EPYC).", "Our DFT code, r²SCAN single point, 4 runs (10 atoms): from 6 s (5×5×5 k-mesh, light settings) to 20 s (4×4×4 k-mesh, spin-polarised) on 4 vCPUs (Intel Xeon), summing to 47 s.", "Our DFT code, r²SCAN relaxation (10 atoms, 6×6×6 k-mesh, 5 steps): 27 s on 4 vCPUs (Intel Xeon).", "Our DFT code, r²SCAN single point with band energies, 2 runs (10 atoms, 7×7×7 k-mesh): 10 s (bands at 2 k-points) and 22 s (bands at 68 k-points) on 4 vCPUs (Intel Xeon).", "Our DFT code, r²SCAN single point with band energies (10 atoms, 7×7×7 k-mesh, bands at 177 k-points): 8 s on 16 vCPUs (Intel Xeon).", "Our DFT code, r²SCAN single point with density of states (10 atoms, 5×5×5 k-mesh, 10×10×10 k-mesh for the density of states): 14 s on 4 vCPUs (Intel Xeon).", "Our DFT code, r²SCAN+SOC single point with density of states (10 atoms, 5×5×5 k-mesh, 10×10×10 k-mesh for the density of states): 51 s on 16 vCPUs (Intel Xeon).", "Our DFT code, r²SCAN+SOC single point with band energies (10 atoms, 5×5×5 k-mesh, bands at 7 k-points): 52 s on 4 vCPUs (Intel Xeon).", "Together these used 28 vCPU-minutes."]}}